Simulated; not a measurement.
{"formula": "C14H22Cd2N6O12", "space_group": "P-1", "property": "spin–orbit splittings at the band edges", "method": {"name": "r²SCAN with spin–orbit coupling", "program": "dft", "known_error": "In our tests on 11 semiconductors with no atom heavier than tellurium, r²SCAN's split-off energies were typically 5% under the measured ones (in Carrier and Wei, arXiv:cond-mat/0403409), while its gaps are usually too narrow, and its spin splittings have had only one test against measurement (Sakano et al., arXiv:1205.3005)."}, "notes": ["The bands, and so the gap, were made self-consistent with spin–orbit coupling, with no atom moved.", "The crystal has an inversion, which with time reversal keeps every level twofold, so no band's spins are split.", "Coordinates of k are in the reciprocal axes of the conventional cell.", "The remaining notes are on the crystal's structure and ground state.", "The gap in r²SCAN+rVV10 is typically 20 to 30% too narrow, by our tests."], "structure": {"cell": {"a": 7.528, "b": 7.725, "c": 9.6, "alpha": 82.01, "beta": 83.66, "gamma": 70.46}, "sites": [["Cd", "2i", 0.2162, 0.365, 0.1067], ["C", "2i", -0.0067, 0.7662, 0.4578], ["C", "2i", 0.0818, 0.9493, 0.0451], ["C", "2i", 0.1079, 0.6949, 0.6669], ["C", "2i", 0.1239, 0.7436, 0.0661], ["C", "2i", 0.1408, 0.2655, 0.4437], ["C", "2i", 0.3311, 0.7552, 0.4676], ["C", "2i", 0.4729, 0.5693, 0.4351], ["O", "2i", 0.013, 0.6713, 0.0265], ["O", "2i", 0.2705, 0.6437, 0.1273], ["O", "2i", 0.3291, 0.0734, 0.7533], ["O", "2i", 0.3694, 0.3584, 0.8921], ["O", "2i", 0.3995, 0.0353, 0.1541], ["O", "2i", 0.4686, 0.7757, 0.7907], ["N", "2i", 0.0674, 0.3106, 0.3135], ["N", "2i", 0.1496, 0.741, 0.5296], ["N", "2i", 0.4647, 0.9389, 0.796], ["H", "2i", 0.0092, 0.1954, 0.6542], ["H", "2i", 0.0547, 0.9979, 0.1498], ["H", "2i", 0.2062, 0.6669, 0.7474], ["H", "2i", 0.2105, 0.9772, 0.0015], ["H", "2i", 0.2833, 0.258, 0.4576], ["H", "2i", 0.3033, 0.85, 0.371], ["H", "2i", 0.3842, 0.8175, 0.5422], ["H", "2i", 0.3567, 0.2614, 0.8424], ["H", "2i", 0.4169, 0.5127, 0.3582], ["H", "2i", 0.4021, 0.402, 0.6178], ["H", "2i", 0.5057, 0.341, 0.8872]], "relaxed_in": "r²SCAN+rVV10", "starting_structure": "a measured one from the Crystallography Open Database"}, "values": {"r²SCAN_gap_without_the_coupling_eV": 3.7, "r²SCAN_gap_with_the_coupling_eV": 3.7, "valence_top_at": "zone-boundary point k = (0, 0.5, 0.5)", "conduction_bottom_at": "zone-boundary point k = (0, 0, 0.5)", "valence_spin_splitting_meV": 0, "valence_spin_splitting_coefficient_α_eV_Å": 0, "conduction_spin_splitting_meV": 0, "conduction_spin_splitting_coefficient_α_eV_Å": 0}, "ground_state": {"method": "r²SCAN+rVV10", "program": "dft", "energy_above_hull_meV_per_atom": 285, "magnetic_order": "none"}, "notes_on_the_results": {"notes": ["Without the coupling, neither edge is a threefold level that lies clear of the other bands, so no split-off energy is given.", "The remaining notes are on the crystal's structure and ground state.", "Its volume ends 6% smaller than in the measured structure from which it began. The calculation leaves out thermal and zero-point expansion."]}, "run_times": {"this_property": ["r²SCAN single point, 2 runs (56 atoms): 8 s (3×3×3 k-mesh) and 22 s (80 k-points) on 16 vCPUs (AMD EPYC).", "r²SCAN single point with band energies, 2 runs (56 atoms, 3×3×3 k-mesh): 16 s (bands at 52 k-points) and 63 s (bands at 106 k-points) on 16 vCPUs (AMD EPYC).", "r²SCAN+SOC single point with band energies (56 atoms, 3×3×3 k-mesh, with a search for the band edges over many further k-points): 32 s on 16 vCPUs (AMD EPYC).", "Together these used 38 vCPU-minutes."]}}